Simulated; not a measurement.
{"material": "amorphous Si₁₆Te₈₄", "family": "selector and phase-change alloys", "design": {"base": "Te", "second": "Si", "second_percent": 16, "third": null, "third_percent": 0, "fourth": null, "fourth_percent": 0}, "nominal_atomic_percent": {"Si": 16.0, "Te": 84.0}, "method": "One cell of this glass, which learned potentials quenched from the melt and DFT then relaxed. One cell's values scatter about the glass's. The melts were cooled under a load, which was chosen to bring six trial glasses near their measured densities. So fast a quench leaves more disorder than a real glass has, and the composition may really crystallise or unmix. VASP then calculated the cells in r²SCAN+rVV10 at one k-point, without spin. A cell counts as relaxed if no force is over 0.15 eV/Å. A learned potential proposes how the ions follow a strain or a field, and directions in which it slides are pinned. That can leave one cell's modulus a fifth too high. The moduli are Voigt's averages, an upper bound. Neighbours are counted within 0.4 Å of the sum of their covalent radii but not across four-membered rings, and their means are over the atoms. The mean bond length averages each kind of bond's median. The formation energy is from the elements' crystals and molecules, whose runs had their own cutoff and k-meshes, with no correction. The electrons' responses are plain r²SCAN's. The spectrum is of independent electrons on a finer mesh, with the empty bands raised by HSE06's shift. Tauc's line is fitted where α is 100,000 to 400,000 per cm. The index is at 1550 nm, from that spectrum alone. The index leaves out the defects' absorption, below the Tauc gap or under 0.25 eV in r²SCAN. A nearly gapless cell's index can be a fifth from the others'.", "check_against_measurements": {"summary": "Against measurements on chalcogenide films and glasses, this method's mean error, and its root-mean-square error in a change, were: density 3% low and 4% (32 cases, and 1 with no value); Young's modulus 14% low and 20% (32 cases); index 7% high and 11% (18 cases); dielectric constant κ 4% high and 24% (8 cases, and 2 with no value); Tauc gap 22% low and 29% (27 cases). Over amorphous materials of all sorts, they were 1% high and 2% for 50 bond lengths, and 1% high and 13% for 53 coordination numbers. Between like materials the Tauc gap did no better than predicting no change. There were too few cases to judge dielectric constant κ. No formation energy or thermal conductivity was compared.", "properties": {"density": {"bar": "met", "least_change_taken_as_resolved": "10%"}, "Young's modulus": {"bar": "missed, with an error in a change of 20%, against a bar of 13% and 44% for predicting no change", "least_change_taken_as_resolved": "22%"}, "refractive index": {"bar": "missed, with an error in a change of 11%, against a bar of 3.5% and 22% for predicting no change", "least_change_taken_as_resolved": "13%"}, "mean bond length": {"bar": "missed, with an error in a change of 2.7% among films, against a bar of 2% and 22% for predicting no change", "least_change_taken_as_resolved": "4%"}, "mean coordination number": {"bar": "missed, with an error in a change of 13% (15% among films), against a bar of 10% and 69% for predicting no change", "least_change_taken_as_resolved": "17%"}}, "failed": {"Tauc gap, between like materials": "an error in a change of 29%, against a bar of 9% and 24% for predicting no change"}}, "atoms_in_the_cell": {"Si": 16, "Te": 84}, "density_g_per_cm3": 5.145, "youngs_modulus_gpa": 21.769, "mean_coordination": 2.52, "mean_bond_length_angstrom": 2.706, "formation_energy_ev_per_atom": 0.077, "bulk_modulus_gpa": 16.318, "shear_modulus_gpa": 8.519, "failures": [], "structure_from_the_learned_potential": {"cubic_cell_side_angstrom": 15.251, "positions_angstrom": {"Si": [[7.257, 1.312, 4.319], [6.392, 0.159, 10.009], [7.172, 7.732, 6.211], [10.506, 1.395, 6.347], [10.712, 2.49, 13.547], [2.768, 10.996, 5.061], [14.628, 5.346, 7.542], [11.928, 14.339, 12.881], [1.07, 13.376, 2.856], [3.071, 10.777, 2.728], [3.04, 1.345, 11.459], [5.333, 5.362, 8.239], [11.318, 13.316, 4.416], [6.798, 3.072, 1.483], [0.271, 13.114, 12.797], [4.689, 3.329, 2.489]], "Te": [[9.059, 12.347, 4.731], [2.639, 13.12, 13.732], [0.441, 10.88, 8.157], [13.032, 12.286, 5.961], [1.094, 7.536, 0.406], [9.597, 10.152, 0.715], [12.345, 12.986, 2.098], [12.092, 9.518, 1.715], [8.039, 1.066, 6.702], [9.733, 5.915, 1.062], [6.611, 11.714, 13.81], [2.783, 14.68, 1.489], [13.305, 4.469, 9.569], [14.906, 8.64, 9.688], [13.007, 3.731, 2.747], [0.239, 4.876, 3.384], [7.946, 9.34, 8.042], [11.206, 3.806, 6.019], [13.253, 6.957, 6.147], [4.923, 10.915, 6.361], [5.135, 7.613, 9.359], [2.32, 7.367, 12.774], [7.747, 14.568, 2.828], [1.025, 9.377, 5.882], [13.891, 14.014, 14.467], [13.877, 14.726, 7.085], [1.908, 13.376, 5.267], [12.029, 8.86, 10.327], [3.245, 3.089, 0.43], [3.011, 3.872, 11.428], [11.775, 4.774, 13.801], [10.64, 4.377, 8.648], [4.716, 1.662, 4.398], [8.579, 8.476, 4.276], [5.062, 13.904, 6.772], [10.224, 10.487, 6.813], [5.206, 0.326, 12.237], [3.269, 4.503, 7.049], [0.731, 11.107, 1.801], [11.499, 0.152, 8.299], [3.096, 11.751, 11.256], [4.666, 8.022, 6.065], [1.491, 6.336, 8.5], [11.221, 0.58, 4.126], [3.817, 6.673, 1.076], [5.778, 3.707, 10.152], [4.793, 9.255, 1.735], [0.108, 7.652, 3.105], [2.146, 0.044, 9.377], [14.987, 6.635, 12.258], [8.706, 12.274, 12.022], [0.213, 10.61, 12.597], [4.69, 12.623, 2.207], [8.351, 2.67, 12.597], [10.754, 1.254, 0.465], [13.996, 3.604, 15.197], [6.542, 0.69, 0.657], [7.39, 6.857, 2.39], [7.101, 4.61, 14.824], [9.408, 8.15, 14.023], [1.365, 0.939, 13.249], [11.021, 7.709, 7.678], [9.823, 14.255, 14.28], [6.178, 6.54, 11.818], [12.706, 10.324, 12.909], [7.408, 5.255, 6.781], [0.25, 3.42, 12.515], [9.067, 9.416, 11.453], [15.047, 13.884, 10.414], [11.939, 12.645, 11.047], [6.584, 13.136, 8.968], [15.21, 2.099, 8.938], [1.026, 1.974, 1.666], [4.977, 10.06, 12.389], [0.032, 3.25, 6.287], [13.552, 7.863, 14.449], [8.865, 6.398, 11.286], [11.854, 6.82, 2.572], [8.445, 3.298, 3.36], [12.194, 1.375, 11.841], [3.86, 5.456, 3.635], [14.281, 14.84, 2.931], [4.983, 1.566, 8.407], [8.785, 0.801, 10.424]]}}, "structure_relaxed_by_dft": {"cubic_cell_side_angstrom": 15.332, "positions_angstrom": {"Si": [[7.365, 1.424, 4.398], [6.542, 0.121, 10.115], [7.127, 7.796, 6.106], [10.577, 1.452, 6.413], [10.783, 2.479, 13.617], [2.791, 11.126, 5.283], [14.747, 5.392, 7.517], [11.945, 14.42, 13.016], [1.098, 13.44, 2.988], [3.16, 10.859, 2.951], [3.063, 1.315, 11.424], [5.359, 5.338, 8.262], [11.449, 13.274, 4.539], [6.738, 3.146, 1.595], [0.019, 13.041, 12.815], [4.661, 3.41, 2.686]], "Te": [[9.191, 12.223, 4.943], [2.444, 13.399, 13.491], [0.371, 10.851, 8.349], [13.136, 12.298, 6.142], [1.171, 7.526, 0.592], [9.804, 10.191, 0.575], [12.385, 13.021, 2.182], [12.303, 9.419, 1.447], [8.093, 1.353, 6.822], [9.755, 5.876, 0.902], [6.68, 11.714, 13.765], [2.769, 14.702, 1.568], [13.334, 4.611, 9.537], [15.018, 8.535, 9.763], [12.91, 3.698, 2.625], [0.06, 4.731, 3.493], [8.017, 9.279, 8.04], [11.4, 3.806, 5.889], [13.372, 7.033, 6.111], [4.744, 11.024, 6.892], [5.124, 7.632, 9.352], [2.55, 7.528, 12.977], [8.108, 14.897, 2.779], [0.907, 9.561, 5.949], [13.922, 14.072, 14.598], [13.949, 14.813, 7.208], [1.979, 13.529, 5.39], [12.152, 8.835, 10.299], [3.219, 3.204, 0.593], [3.116, 3.837, 11.243], [11.879, 4.747, 13.848], [10.777, 4.76, 8.419], [4.807, 1.612, 4.474], [8.451, 8.548, 4.129], [5.396, 13.967, 6.907], [10.322, 10.786, 7.155], [5.246, 0.367, 12.298], [3.296, 4.417, 7.082], [0.818, 11.133, 1.997], [11.521, 0.155, 8.348], [3.234, 12.245, 11.063], [4.616, 8.178, 6.164], [1.582, 6.364, 8.375], [11.153, 0.451, 4.209], [3.848, 6.683, 1.279], [5.788, 3.655, 10.136], [4.787, 9.377, 1.772], [0.079, 7.551, 3.201], [2.01, 0.006, 9.414], [0.101, 6.504, 12.336], [8.707, 12.411, 11.967], [0.158, 10.541, 12.899], [4.776, 12.658, 2.327], [8.464, 2.842, 12.617], [10.789, 1.23, 0.447], [14.062, 3.529, 15.204], [6.438, 0.691, 0.835], [7.387, 6.939, 2.125], [6.955, 4.665, 14.973], [9.508, 8.156, 13.984], [1.445, 1.055, 13.333], [10.959, 7.784, 7.446], [9.746, 14.392, 14.261], [6.016, 6.796, 11.948], [12.776, 10.056, 12.971], [7.369, 5.314, 6.688], [0.111, 3.453, 12.428], [9.181, 9.385, 11.345], [14.776, 13.891, 10.494], [12.069, 12.713, 11.176], [7.0, 13.167, 9.129], [15.299, 1.977, 8.953], [1.05, 1.871, 1.654], [4.938, 10.304, 12.218], [0.078, 3.261, 6.252], [13.615, 7.732, 14.566], [8.714, 6.509, 11.303], [11.993, 6.695, 2.385], [8.502, 3.413, 3.37], [12.315, 1.358, 11.941], [3.763, 5.494, 3.886], [14.324, 14.84, 3.024], [5.079, 1.254, 8.363], [8.867, 1.052, 10.405]]}}, "run_times": ["melt and quench on a learned NEP in LAMMPS, and an anneal on PET-MAD-S 1.6, 6 runs (100 atoms): 626 to 707 s each on 4 vCPUs (Intel Xeon).", "r²SCAN+rVV10 relaxation in VASP, 6 runs (100 atoms): 1,016 to 5,553 s each on 16 vCPUs (AMD EPYC, Intel Xeon).", "r²SCAN response to a field in VASP, with no result, 2 runs: 113 to 127 s each on 16 vCPUs (AMD EPYC, Intel Xeon).", "r²SCAN+rVV10 elastic constants in VASP, 6 runs (100 atoms): 1,193 to 2,308 s each on 16 vCPUs (AMD EPYC, Intel Xeon).", "HSE06 levels in VASP, 4 runs (100 atoms): 167 to 223 s each on 16 vCPUs (AMD EPYC, Intel Xeon).", "r²SCAN optical spectrum in VASP, 4 runs (100 atoms): 474 to 1,115 s each on 16 vCPUs (AMD EPYC, Intel Xeon).", "r²SCAN response to a field in VASP, 2 runs (100 atoms): 2,539 to 4,673 s each on 16 vCPUs (AMD EPYC).", "r²SCAN+rVV10 force constants in VASP, 2 runs (100 atoms): 799 to 900 s each on 16 vCPUs (AMD EPYC, Intel Xeon)."]}